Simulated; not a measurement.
{"formula": "LaZrIn2", "space_group": "Pmmm", "property": "Bader charges", "method": {"name": "r²SCAN, with Bader's analysis of the density", "program": "our DFT code", "known_error": "In our tests on over 100 crystals, our DFT code's and VASP's mean charges of an element differed by 0.01 e in the median, and by about 0.3 e at most, in perchlorates, where our DFT code's match a calculation with all the electrons."}, "notes": ["A Bader charge is not an oxidation state: in a salt it's usually smaller, and in an alloy it also counts how the atoms share the space.", "Our own script averages the atoms' charges, and gives any maximum of the density on a bond between two like atoms of a non-metal or metalloid to those atoms."], "caution": "Some of these results are doubtful; see the notes after them.", "structure": {"cell": {"a": 3.281, "b": 4.438, "c": 7.138}, "sites": [["La", "1a", 0, 0, 0], ["Zr", "1c", 0, 0, 0.5], ["In", "2t", 0.5, 0.5, 0.2872]], "relaxed_in": "r²SCAN", "starting_structure": "a calculated one from the Alexandria database"}, "values": {"mean_charges_e": null}, "ground_state": {"method": "r²SCAN", "program": "our DFT code", "energy_above_hull_meV_per_atom": 72, "magnetic_order": "ferrimagnetic"}, "notes_on_the_results": {"notes": ["A run for this analysis departs from the ground state's: a moment differs by 0.20 μB. So one of the two isn't converged, or they are in different states. For that reason its figures, which follow, don't count as the crystal's values.", "Bader charges, in e, as each element's mean: La +1.04, Zr +0.97 and In −1.01.", "The atoms' regions have mean volumes, in Å³, of: La 25.2, Zr 19.4 and In 29.7.", "The remaining notes are on the crystal's structure and ground state.", "DFT often gives a metal weak moments that the real one lacks, so this one's may not be real."]}, "run_times": {"this_property": ["Our DFT code, r²SCAN single point with Bader charges, 2 runs (8 atoms, 500 k-points, spin-polarised): 85 s to 2.3 min each on 16 vCPUs (Intel Xeon)."]}}